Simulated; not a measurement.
{"formula": "TlBr", "space_group": "Pm-3m", "property": "a first look at the phonon spectrum and its stability", "method": {"name": "harmonic phonons in a learned potential, starting from the crystal as relaxed in r²SCAN+rVV10", "program": "the learned potential PET-MAD", "settings": {"potential": "PET-MAD"}, "run_in": "PET-MAD", "by_quantity": ["highest phonon at Γ without LO–TO splitting: PET-MAD, harmonic, on a structure that the potential relaxed and DFT didn't"], "in_general": "The potential, and not DFT, relaxes the crystal. Force constants come from moving each atom in a supercell. A potential has no electric fields or spins, so the LO–TO splitting is missing. In PET-MAD, 14 of 217 non-magnetic crystals known at room temperature have imaginary modes, and nine in ten of the stable ones' entropies lie within 8% of measured ones (CRC Handbook; Robie and Hemingway, 1995). The potential gives the forces, and no DFT is run. Our own scripts relax the crystal, and find the force constants and frequencies at the calculated wavevectors. phonopy interpolates, and the scripts sum over its modes."}, "notes": ["Harmonic phonons in the learned potential PET-MAD, which learned r²SCAN, from moving each atom in a supercell at least 22 Å across. The potential itself relaxed the crystal, to 32.14 Å³ per atom, and every value here is for that structure, which DFT didn't relax. The potential has no electric fields, so a polar insulator's LO–TO splitting is missing, and the top of its spectrum may be too low.", "Dispersion: every mode's frequency in cm⁻¹ along three lines from Γ, in the reciprocal axes of the conventional cell, up to the wave that doubles the primitive cell. A point with * is interpolated."], "caution": "Some of these results are doubtful; see the notes after them.", "structure": {"cell": {"a": 3.946}, "sites": [["Tl", "1a", 0, 0, 0], ["Br", "1b", 0.5, 0.5, 0.5]], "relaxed_in": "r²SCAN+rVV10", "starting_structure": "a measured one from the Crystallography Open Database"}, "values": {"has_no_imaginary_phonon_by_a_learned_potential": false, "lowest_optical_phonon_at_Γ_(negative_if_imaginary)_by_a_learned_potential_in_cm⁻¹": 31, "highest_phonon_at_Γ_without_the_LO_shift_by_a_learned_potential_in_cm⁻¹": 31, "lowest_phonon_among_the_waves_that_double_the_cell_(negative_if_imaginary)_by_a_learned_potential_in_cm⁻¹": -17, "most_imaginary_phonon_(negative_or_0_if_there_is_none)_by_a_learned_potential_in_cm⁻¹": -17, "top_of_the_phonon_spectrum_by_a_learned_potential_in_cm⁻¹": 109, "mean_phonon_frequency_by_a_learned_potential_in_cm⁻¹": null, "ratio_of_the_lowest_phonon_gap's_upper_edge_to_its_lower_(1_if_there_is_no_gap)_by_a_learned_potential": null, "zero-point_energy_by_a_learned_potential_in_meV_per_atom": null, "vibrational_entropy_at_298_K_by_a_learned_potential_in_J/(K·mol_of_atoms)": null, "harmonic_heat_capacity_at_298_K_by_a_learned_potential_in_J/(K·mol_of_atoms)": null}, "notes_on_the_results": {"notes": ["Stability: there are imaginary modes at 1 of the 14 wavevectors that were calculated. The lowest mode is 17i cm⁻¹ at M. It has 100% of its kinetic energy on Br. Br moves furthest. So in this potential the crystal would distort at 0 K. A potential can invent such a mode, and only DFT can settle it.", "At Γ the optical modes are at 31 (×3) cm⁻¹. The whole spectrum's top is 109 cm⁻¹.", "On the zone's boundary, where a wave doubles the cell, the lowest mode at each point is 17i cm⁻¹ at M, 21 cm⁻¹ at X and 41 cm⁻¹ at R.", "The following don't count as values, since they need every mode to be real. With every imaginary mode, which is 0.1% of all, taken as a real one of the same size, the sums over the zone give a mean frequency of 47 cm⁻¹, a zero-point energy of 8.8 meV per atom, and at 298 K an entropy of 64.3 and a heat capacity of 24.8 J/(K·mol of atoms).", "Along (ζ, 0, 0), ζ = 0: 0 (×3), 31 (×3); ζ = 1/8*: 9 (×2), 24, 38 (×2), 79; ζ = 1/4: 16 (×2), 39 (×2), 44, 109; ζ = 3/8*: 18 (×2), 41 (×2), 59, 101; ζ = 1/2: 21 (×2), 45 (×2), 68, 88.", "Along (ζ, ζ, 0), ζ = 0: as above; ζ = 1/8*: 12, 19, 29, 39, 41, 95; ζ = 1/4: 18, 32, 34, 47, 49, 84; ζ = 3/8*: 15, 22, 39, 49, 55, 67; ζ = 1/2: 17i, 23, 41 (×2), 58 (×2).", "Along (ζ, ζ, ζ), ζ = 0: as above; ζ = 1/8: 20 (×2), 32, 40 (×2), 103; ζ = 1/4: 33 (×2), 45, 61 (×2), 67; ζ = 3/8: 39 (×2), 42, 70, 81 (×2); ζ = 1/2: 41 (×3), 89 (×3)."], "on_the_method": {"caveats": ["Stability: there are imaginary modes at 1 of the 14 wavevectors that were calculated.", "The following don't count as values, since they need every mode to be real. With every imaginary mode, which is 0.1% of all, taken as a real one of the same size, the sums over the zone give a mean frequency of 47 cm⁻¹, a zero-point energy of 8.8 meV per atom, and at 298 K an entropy of 64.3 and a heat capacity of 24.8 J/(K·mol of atoms)."]}}, "run_times": {"this_calculation": ["The learned potential PET-MAD, relaxation, and finite-displacement phonons in a supercell (256 atoms, 12 displacements): 25 s on 4 vCPUs (AMD EPYC).", "phonopy, phonon spectrum and thermal properties from given force constants (2 atoms): 2 s on 4 vCPUs (AMD EPYC).", "phonopy, phonon dispersion from given force constants (2 atoms): 2 s on 4 vCPUs (AMD EPYC).", "Together these used 1.9 vCPU-minutes."]}}